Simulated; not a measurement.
{"formula": "Sc3Pd4Al", "space_group": "I4/mmm", "property": "electric field gradients and quadrupole couplings", "method": {"name": "r²SCAN", "program": "our DFT code", "known_error": "In our tests on 74 crystals, 83 quadrupole couplings of various elements lay typically 10% from the measured ones, and within 25% four times in five, though small ones can be far off."}, "notes": ["The gradients are for atoms at rest. Vzz is the tensor's principal value of largest size. A coupling is the size of eQVzz/h, for the isotope's tabulated quadrupole moment Q (Stone, IAEA, INDC(NDS)-0833, 2021). A site's number counts its element's sites in the structure's order.", "The gradient at Pd is what is left of large parts that cancel. In our repeats of gradients over 0.3 × 10²¹ V/m² that passed our other checks, our DFT code's and VASP's sizes differed by over a quarter at 3 of 36 sites of Pd and 12 of 55 of Pt."], "caution": "Some of these results are doubtful; see the notes after them.", "values": {"sites": {"Sc1": {"Vzz_1e21_V_per_m2": -0.16, "asymmetry": 0.0, "isotope": "45Sc", "quadrupole_coupling_size_MHz": 0.845, "highest_NQR_line_MHz": 0.181}, "Sc2": {"Vzz_1e21_V_per_m2": 0.05, "asymmetry": 0.0, "isotope": "45Sc", "quadrupole_coupling_size_MHz": 0.242, "highest_NQR_line_MHz": 0.052}, "Pd": {"Vzz_1e21_V_per_m2": 3.43, "asymmetry": 0.6, "isotope": "105Pd", "quadrupole_coupling_size_MHz": 54.7, "highest_NQR_line_MHz": 15.5}, "Al": {"Vzz_1e21_V_per_m2": 0.18, "asymmetry": 0.0, "Vzz_axis": "along c", "isotope": "27Al", "quadrupole_coupling_size_MHz": 0.628, "highest_NQR_line_MHz": 0.188}}}, "structure": {"cell": {"a": 4.569, "c": 12.984}, "sites": [["Sc", "2a", 0, 0, 0], ["Sc", "4e", 0, 0, 0.2562], ["Pd", "8g", 0, 0.5, 0.1208], ["Al", "2b", 0, 0, 0.5]], "relaxed_in": "r²SCAN", "starting_structure": "a calculated one from the Alexandria database"}, "ground_state": {"method": "r²SCAN", "program": "our DFT code", "energy_above_hull_meV_per_atom": 26, "magnetic_order": "none"}, "notes_on_the_results": {"notes": ["At Al, a coarser mesh of k-points changes the gradient by 9%.", "By Löwdin's projections, Al's p orbital along the axis of Vzz holds 0.85 electrons, and the two across it 0.87 each on average. These counts move charge from anions to cations, so they compare only between sites with like neighbours, and to about 0.03 electron. In our tests an imbalance of under 0.2 electron followed the gradient poorly.", "At Sc1, Sc2 and Pd, a coarser mesh of k-points may change the gradient by up to a quarter, or by 0.04 × 10²¹ V/m² where it is small."]}, "run_times": {"this_property": ["Our DFT code, r²SCAN single point with electric field gradients (8 atoms, 3,087 k-points): 9 s on 16 vCPUs (AMD EPYC).", "Our DFT code, r²SCAN single point with electric field gradients (8 atoms, 1,600 k-points): 23 s on 4 vCPUs (AMD EPYC).", "Our DFT code, r²SCAN single point (8 atoms, 800 k-points): 14 s on 4 vCPUs (AMD EPYC).", "Together these used 4.9 vCPU-minutes."]}}